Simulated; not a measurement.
{"formula": "Fe3Al13", "space_group": "R3c", "property": "plasma frequency and Fermi velocity", "method": {"name": "r²SCAN", "program": "The DFT code and BoltzTraP2 26.3.1", "known_error": "In our tests on 28 metals, its plasma frequencies missed the measured ones by 13% in the median and were mostly too high, most of all in the magnets Fe and FeSn, at 1.7 and 2.6 times the measured."}, "notes": ["BoltzTraP2 interpolated the bands from 415 irreducible k-points. The sums over the Fermi surface are at 300 K, without spin–orbit coupling. The plasma frequency is Drude's, unscreened. All electrons are taken to have one mean free path λ, which isn't calculated. Correlations that make electrons heavier are left out.", "The remaining notes are on the crystal's structure and ground state.", "r²SCAN puts the magnetic metals Cr, Fe and Co too low in energy beside many of their compounds, so one that has been made can seem unstable, most of all where that element is among its competing phases."], "structure": {"cell": {"a": 14.385, "c": 7.644}, "sites": [["Fe", "18b", 0.001, 0.1736, 0], ["Al", "6a", 0, 0, 0.4895], ["Al", "18b", 0.0012, 0.3611, 0.497], ["Al", "18b", 0.0317, 0.1818, 0.3317], ["Al", "18b", 0.1668, 0.3348, 0.0833], ["Al", "18b", 0.1743, 0.0292, 0.6693]], "relaxed_in": "r²SCAN", "starting_structure": "a calculated one from the Open Quantum Materials Database"}, "values": {"plasma_frequency_eV": 1.94, "rms_fermi_velocity_1e5_m_per_s": 2.17, "resistivity_times_mean_free_path_1e-16_ohm_m2": 32.7, "lowest_plasma_frequency_eV": 1.67, "highest_plasma_frequency_eV": 2.4, "resistivity_times_mean_free_path_along_best_axis_1e-16_ohm_m2": 22.2, "resistivity_times_mean_free_path_along_worst_axis_1e-16_ohm_m2": 42.9}, "ground_state": {"method": "r²SCAN", "program": "dft", "energy_above_hull_meV_per_atom": 15, "magnetic_order": "none"}, "notes_on_the_results": {"notes": ["The plasma frequency is 1.67 eV in the ab plane and 2.40 along c, with a root mean square of 1.94.", "The resistivity times λ is 42.9 × 10⁻¹⁶ Ω m² in the ab plane and 22.2 along c, with a harmonic mean of 32.7."]}, "run_times": {"this_property": ["r²SCAN single point with band energies, 7 runs (32 atoms, 5×5×5 k-mesh): from 18 s (bands at 26 k-points) to 79 s (bands at 415 k-points) on 16 vCPUs (AMD EPYC), summing to 6.6 min.", "BoltzTraP2, band interpolation and Boltzmann transport, 4 runs (32 atoms, 8 bands): from 2 s (26 irreducible k-points) to 4 s (160 irreducible k-points) on 4 vCPUs (Intel Xeon), summing to 12 s.", "Together these used 1.8 vCPU-hours."]}}